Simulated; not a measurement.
{"formula": "BiSb3S6", "space_group": "P2_1/m", "property": "Seebeck coefficient against doping and temperature", "of": {"carriers": "electrons"}, "method": {"name": "Boltzmann equation at a constant relaxation time, on HSE06's bands with spin–orbit coupling, as our own script fitted them to its levels and r²SCAN's", "program": "The DFT code and BoltzTraP2 26.3.1", "known_error": "In our tests on 16 doped crystals with gaps under 1 eV in r²SCAN, it missed 66 measured coefficients by 20 μV/K in the median, and nine in ten by under 70. Our checks add no k-points between the lines that a note describes, so a value can occasionally be off by several times what they show, above all where many bands cross near an edge, as in a supercell."}, "notes": ["Each mass is that of one parabolic band with as many electrons and the same conductivity or Seebeck coefficient.", "The values without an axis are for grains of all orientations side by side. In so low a symmetry the axes are the conductivity's principal ones, which are found anew at each doping and temperature.", "While one sign of carrier conducts, the coefficient depends on how the relaxation time changes with energy, and not on its length. The second set of values has scattering in proportion to the density of states, which in doped crystals missed measurements by more, nearly always falling short, and sometimes had the wrong sign.", "The highest power factor is sought among the dopings of 10¹⁷ to 10²¹ per cm³ that give the coefficient the carriers' own sign, and leave the Fermi level within 0.5 eV of the gap.", "Doping only moves the Fermi level in the static crystal's bands, which is crude at 10²¹ per cm³. Phonon drag and polarons are left out, and whether the crystal can be so doped or so heated isn't calculated.", "The remaining notes are on the crystal's structure and ground state.", "Without spin–orbit coupling, a narrow gap in r²SCAN+rVV10 of a compound of Sb, Te, Hg or Tl can be too wide as well as too narrow.", "With spin–orbit coupling a gap in r²SCAN+rVV10 is usually too narrow, so it needn't be nearer the real one than the gap without."], "structure": {"cell": {"a": 11.314, "b": 3.868, "c": 11.591, "beta": 100.21}, "sites": [["Bi", "2e", 0.1803, 0.25, 0.0144], ["Sb", "2e", 0.3419, 0.25, 0.4112], ["Sb", "2e", 0.5783, 0.25, 0.1589], ["Sb", "2e", 0.9665, 0.25, 0.6916], ["S", "2e", 0.1245, 0.25, 0.4525], ["S", "2e", 0.2715, 0.25, 0.7945], ["S", "2e", 0.62, 0.25, 0.4437], ["S", "2e", 0.6159, 0.25, 0.9572], ["S", "2e", 0.7844, 0.25, 0.7751], ["S", "2e", 0.9591, 0.25, 0.1152]], "relaxed_in": "r²SCAN+rVV10", "starting_structure": "a calculated one from the Alexandria database"}, "values": {"net_doping_per_cm3": [1e+18, 1e+19, 1e+20, 1e+21], "seebeck_coefficient_microvolt_per_K": {"300 K": [-429, -234, -75, -21], "600 K": [-515, -319, -140, -41], "900 K": [-570, -376, -190, -61]}, "seebeck_coefficient_with_scattering_by_density_of_states_microvolt_per_K": {"300 K": [-388, -195, -29, 42], "600 K": [-463, -266, -84, 31], "900 K": [-513, -316, -128, 14]}, "seebeck_coefficient_by_axis_microvolt_per_K": {"best conducting": {"300 K": [-433, -239, -85, -10], "600 K": [-528, -332, -155, -29], "900 K": [-584, -389, -202, -52]}, "second": {"300 K": [-424, -228, -60, -50], "600 K": [-492, -295, -105, -99], "900 K": [-535, -340, -149, -81]}, "third": {"300 K": [-418, -226, -54, -78], "600 K": [-500, -303, -125, -59], "900 K": [-567, -375, -198, -93]}}, "conductivity_over_relaxation_time_1e18_per_ohm_m_s": {"300 K": [0.067, 0.66, 5.4, 24], "600 K": [0.054, 0.54, 4.6, 22], "900 K": [0.044, 0.43, 3.8, 20]}, "conductivity_over_relaxation_time_by_axis_1e18_per_ohm_m_s": {"best conducting": {"300 K": [0.12, 1.1, 10, 56], "600 K": [0.1, 1.0, 9.1, 51], "900 K": [0.086, 0.85, 7.9, 44]}, "second": {"300 K": [0.064, 0.63, 4.7, 8.8], "600 K": [0.047, 0.46, 3.5, 8.0], "900 K": [0.033, 0.32, 2.6, 8.0]}, "third": {"300 K": [0.021, 0.2, 1.5, 6.9], "600 K": [0.015, 0.15, 1.2, 7.5], "900 K": [0.012, 0.11, 0.98, 6.7]}}, "undoped_seebeck_coefficient_microvolt_per_K": {"600 K": -633, "900 K": -387}, "undoped_seebeck_coefficient_with_scattering_by_density_of_states_microvolt_per_K": {"600 K": -974, "900 K": -618}, "undoped_seebeck_coefficient_by_axis_microvolt_per_K": {"best conducting": {"600 K": -726, "900 K": -460}, "second": {"600 K": -556, "900 K": -313}, "third": {"600 K": -341, "900 K": -149}}, "undoped_conductivity_over_relaxation_time_1e18_per_ohm_m_s": {"600 K": 4.4e-05, "900 K": 0.0036}, "undoped_conductivity_over_relaxation_time_by_axis_1e18_per_ohm_m_s": {"best conducting": {"600 K": 7.8e-05, "900 K": 0.0068}, "second": {"600 K": 3.9e-05, "900 K": 0.0028}, "third": {"600 K": 1.4e-05, "900 K": 0.0012}}, "undoped_carriers_of_each_sign_per_cm3": {"600 K": 630000000000000.0, "900 K": 6.3e+16}, "fermi_level_above_the_conduction_band_bottom_eV": {"300 K": [-0.07, 0.0, 0.11, 0.41], "600 K": [-0.19, -0.07, 0.08, 0.38], "900 K": [-0.35, -0.17, 0.04, 0.34]}, "conductivity_mass_in_electron_masses": {"300 K": [0.42, 0.43, 0.52, 1.2], "600 K": [0.52, 0.53, 0.62, 1.3], "900 K": [0.65, 0.66, 0.74, 1.4]}, "seebeck_mass_in_electron_masses": {"300 K": [0.6, 0.6, 0.56, 0.71], "600 K": [0.59, 0.59, 0.6, 0.68], "900 K": [0.62, 0.62, 0.63, 0.69]}, "highest_power_factor_over_relaxation_time_1e10_W_per_m_K2_s": {"300 K": 4.2, "600 K": 9.1, "900 K": 14}, "doping_at_that_power_factor_per_cm3": {"300 K": 3e+19, "600 K": 7e+19, "900 K": 1e+20}, "seebeck_coefficient_at_that_power_factor_microvolt_per_K": {"300 K": -159, "600 K": -161, "900 K": -165}, "gap_of_these_bands_eV": 1.24}, "ground_state": {"method": "r²SCAN+rVV10", "program": "dft", "energy_above_hull_meV_per_atom": 22, "magnetic_order": "none"}, "notes_on_the_results": {"notes": ["The bands are r²SCAN's, corrected by a fit to HSE06's own levels at 36 k-points. Near the edges the fit misses a point that is left out of it by about 5 meV, on average.", "The bands have a gap of 1.24 eV, against a gap of 0.89 eV in r²SCAN with spin–orbit coupling.", "Within 0.3 eV of their bottom, the conduction bands have minima at a point near k = (0.17, 0, 0) (2 valleys) and at the zone-boundary point k = (0.5, 0, 0) (one valley, 0.19 eV higher). Here k is in the reciprocal axes of the conventional cell. Valleys with a barrier of under 15 meV between them count as one. Where two bands cross, the interpolation can make the crossing look like a valley.", "The sums count the calculated bands' states within 1.2 eV of the band edges, with BoltzTraP2's limit on the Fermi function's argument (fd._FD_XMAX) set to 60. For the second set, our script finds the mean squared velocity at each energy in bins of 0.005 meV, on up to eight randomly shifted k-meshes.", "BoltzTraP2 interpolated the bands from 461 k-points that symmetry leaves distinct, and misses further points near the edges by about 1 meV. The crystal's lattice planes lie up to 11.4 Å apart, so each k-point near a band edge was put on a line of 12 across the zone, at right angles to those planes. As a check, the sums were repeated with lines of half as many, and with a Fourier series that is smoother from one line to the next, each time with other random shifts. That changes the given tables of Seebeck coefficients and conductivities by 4% or less, with a coefficient's size taken as at least 86 μV/K and at most 500.", "The undoped values hang on the gap, and the coefficient above all on the assumption that electrons and holes have the same relaxation time. At 600 and 900 K they hold only for a perfect crystal, since a real one's defects can outnumber so few carriers. At 300 K so few carriers cross the gap that they aren't given."]}, "run_times": {"this_property": ["r²SCAN single point (20 atoms, 20 k-points): 11 s on 4 vCPUs (AMD EPYC).", "r²SCAN single point (20 atoms, 90 k-points): 12 s on 16 vCPUs (AMD EPYC).", "r²SCAN single point with band energies, 3 runs (20 atoms, 20 k-points): from 8 s (bands at 22 k-points) to 16 s (bands at 72 k-points) on 16 vCPUs (AMD EPYC), summing to 36 s.", "r²SCAN+SOC single point with band energies, 11 runs (20 atoms, 20 k-points): from 12 s (bands at 6 k-points) to 7.3 min (bands at 67 k-points) on 16 vCPUs, summing to 20 min.", "Gaussian-process model of a hybrid's correction to the bands, 3 runs: 2 to 3 s each on 4 vCPUs (AMD EPYC), summing to 7 s.", "HSE06+SOC single point with band energies, 5 runs (20 atoms, 15 k-points, bands at 6 k-points, light settings): 2.1 to 3.2 min each on 32 vCPUs (AMD EPYC), summing to 14 min.", "BoltzTraP2, band interpolation and Boltzmann transport, 3 runs (20 atoms, 14 bands): from 10 s to 10 s (both of those: 461 irreducible k-points) on 4 vCPUs (AMD EPYC), summing to 30 s.", "BoltzTraP2, band interpolation and search for valleys (20 atoms, 14 bands, 197 irreducible k-points): 3 s on 4 vCPUs (AMD EPYC).", "Together these used 13 vCPU-hours."]}}